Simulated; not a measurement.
{"formula": "CaRh3P2", "space_group": "C2/m", "property": "optical response and colour of a metal", "method": {"name": "r²SCAN", "program": "dft", "known_error": "In our tests on 21 metals, its reflectance near 633 nm missed the measured one by 4 percentage points in the median, but by 19 to 28 in copper, TiN and AuAl₂, and in an earlier test by 38 in VN."}, "notes": ["The spectrum is that of independent particles, without local fields or spin–orbit coupling. The free electrons' damping isn't calculated, but taken as 0.1 eV. The transitions between bands are smeared by 0.1 eV, and their lifetimes, which would smooth peaks and dips, are left out.", "A reflectance is a flat surface's at normal incidence, and the colour is that of its mirror reflection in daylight. They and ε are means over polarisations. The film is free-standing and has that mean ε, and the sunlight is AM1.5G. The sphere is far smaller than the wavelength, and a value for a range is a mean over photon energy.", "The lowest plasmon is taken as the first energy at which ε₁ rises through zero with an ε₂ under 2, or under 5 if that zero is sharp. The strongest peak of energy loss can lie far higher. Over 8 eV ε₁ often grazes zero, so the plasmon can be many eV wide, and another zero could have counted. Its energy hasn't been tested against measurement."], "values": {"unscreened_plasma_energy_of_free_electrons_eV": 2.51, "least_unscreened_plasma_energy_over_polarisations_eV": 1.26, "polarisation_of_plasmon_and_onset": "in the direction in which the crystal conducts best", "lowest_plasmon_eV": 19.02, "interband_onset_eV": null, "reflectance_percent": {"450 nm": 50, "550 nm": 52, "633 nm": 54, "650 nm": 55}, "permittivity_at_633_nm": {"ε1": 0.92, "ε2": 22}, "interband_ε2": {"0.5 eV": 37, "0.75 eV": 38, "1 eV": 34, "1.25 eV": 29, "1.5 eV": 28, "2 eV": 21, "3 eV": 13, "5 eV": 6.5}, "colour_CIELAB": {"L*": 78, "a*": 1, "b*": 2, "C*": 2}, "sunlight_absorbed_by_an_opaque_piece_percent": 45, "daylight_through_a_10_nm_film_percent": 24, "width_of_hyperbolic_range_eV": 0.0, "absorption_of_a_small_sphere_in_water_um2_per_um3": {"400 to 700 nm": 16, "700 to 1350 nm": 4.5}, "mean_interband_ε2_from_800_to_2500_nm": 33}, "structure": {"cell": {"a": 15.609, "b": 3.857, "c": 9.664, "beta": 107.43}, "sites": [["Ca", "2a", 0, 0, 0], ["Ca", "4i", 0.158, 0, 0.6952], ["Rh", "2d", 0, 0.5, 0.5], ["Rh", "4i", 0.0359, 0, 0.3184], ["Rh", "4i", 0.2191, 0, 0.398], ["Rh", "4i", 0.321, 0, 0.0427], ["Rh", "4i", 0.3713, 0, 0.7909], ["P", "4i", 0.1963, 0, 0.1325], ["P", "4i", 0.3623, 0, 0.5499], ["P", "4i", 0.4594, 0, 0.2201]], "relaxed_in": "r²SCAN", "starting_structure": "a calculated one from the Alexandria database"}, "ground_state": {"method": "r²SCAN", "program": "dft", "energy_above_hull_meV_per_atom": 42, "magnetic_order": "none"}, "notes_on_the_results": {"notes": ["The free electrons' plasma energy is 2.51 eV (3.3 along b, 2.5 along a and 1.3 perpendicular to the ab plane). The plasmon is given for light polarised in the direction in which the crystal conducts best. That polarisation's ε₁ first rises through zero at 0.56 eV, but with an ε₂ of 38 that is too damped to count as a plasmon. The lowest zero that is sharp, or has little loss, is the plasmon at 19.02 eV.", "For light polarised in the direction in which the crystal conducts best, the ε₂ of the transitions between bands is already over 1 at 0.3 eV, the lowest energy that is looked at, so no onset is given. A clear window, in which it stays under 1 just above the plasmon, is looked for only where the plasmon lies under 5 eV.", "At 633 nm, by axis, ε is −3.0 + 25i at 27° from a, 1.8 + 18i along b and 4.0 + 23i at 45° from c. Depending on the polarisation, the reflectance runs from 51 to 59%, a contrast of 9 points by the unrounded values.", "The absorption of a small sphere of it in water has no strong, clear peak between 0.5 and 5 eV, but rises to 57 μm² per μm³ by 5 eV. The sphere's plasmon needs ε₁ near −3.5 and a small ε₂.", "From 1.79 eV to 2.76 eV, ε₁ is negative for one polarisation and positive for another, and that is the widest of several such stretches. But to count as hyperbolic it has to be larger in size than ε₂ in both, and no such range is 0.05 eV wide. Within that stretch it comes nearest at 2.37 eV, where ε is −4.7 + 18i at 10° from a and 4.5 + 17i along b."]}, "run_times": {"this_property": ["r²SCAN single point with independent-particle optics (18 atoms, 240 k-points, 253 bands, k·p interpolation between the k-points): 78 s on 16 vCPUs (AMD EPYC)."]}}